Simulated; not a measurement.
{"material": "amorphous Si₃N₄", "defect": "Cu in place of Si", "method": "These results are calculated by density functional theory, in the hybrid HSE06 unless a key names another functional. The film is modelled by 6 periodic cells, with no surface, which were chosen from 32 for a low energy, a wide gap and few dangling bonds. First learned NEP potentials quenched them from the melt at about 20 K/ps and a chosen density, with springs against gas molecules, and the learned PET-MAD-S 1.6 annealed those. r²SCAN then aged each by keeping whichever of over 100 local disturbances lowered it, and r²SCAN+rVV10 relaxed it to zero stress. Plain r²SCAN then relaxed its atoms once more. Each site is a random Si atom of a cell. The film only relaxes about the defect, and isn't melted or annealed with it, so an impurity that was there during growth may be bonded otherwise. Our plane-wave PAW DFT code relaxed each charge at fixed volume and spin, first in r²SCAN (500 eV) from distorted starts and from the neighbouring charges' structures, and then in HSE06 (450 eV) from the best of those, at Γ. Spin–orbit coupling and zero-point motion are left out. Charged cells have Kumagai and Oba's correction, and vertical levels that of Gake et al., both in our own code, with the film's dielectric constants from perturbation theory in r²SCAN, at Γ in one to three of its cells.", "known_error": "In our tests, mostly on vacancies, H and main-group guests in oxides and nitrides, a site's thermodynamic level in HSE06 moved by 0.05 eV in VASP at the same structures (root mean square), by 0.2 in a cell four times as large, and by 0.2 with 60% more starts, which moved a mean of six sites by 0.1. Most hardly moved, and a few by 1 eV or more. Those starts moved HSE06's vertical levels by 0.4 eV, and formation energies in both HSE06 and r²SCAN by 0.2, apart from two sites in Si₃N₄. Where we compared them, HSE06's gaps of such cells lay from about 1.5 eV under measured ones (SiO₂ and AlN) to about 1 over (Nb₂O₅), so whether a level near an edge is in a real film's gap isn't settled.", "check_against_measurements": "We found no measured level of an identified defect in an amorphous nitride. In HSE06, eleven vertical levels in amorphous oxides were 0.9 eV from measured absorption, photoemission and detrapping energies (root mean square), which misses our bar of 0.6, though an absorption also has the attraction that these leave out. The error in a change was 1.2 eV, against 2.1 for predicting none. HSE06's thermodynamic levels in two silicate glasses failed against redox potentials in melts: under 80% of pairs were in order, and changes were worse than predicting none. A melt compensates each charge and these cells don't, and the errors follow the defect's charge, by about 1 eV for each unit.", "definitions": "A level is the Fermi level at which two relaxed charges are equal in energy, whatever barrier lies between them. A vertical level keeps the atoms of its first charge, and has no attraction between electron and hole. Each method's edges are its own highest filled and lowest empty levels of the same cell with nothing added. They can be tail states, and they and the film's own traps can lie on the miscoordinated atoms that a fast quench leaves. U is the level at which a charge gains an electron less that at which it loses one. It is given only at sites where every carrier is on or beside the defect, and the spin on the Cu changes in both steps with no bond between anions made or broken, so its mean needn't be the difference of the mean levels. A carrier counts as spread if under about half of it lies in a sphere of 15 atoms' volume. So small a cell can't hold a shallow, hydrogen-like state. A state with no unpaired electron is spin-restricted. Each method has its own state of each charge, which is the lowest that it found, except that one with a spread carrier has to be 0.7 eV lower to count, and one with a carrier trapped elsewhere 0.5 eV. Charges that weren't tried can be lower, as the film itself can trap further carriers. A bond is any contact within 0.45 Å of the covalent radii's sum that no third atom bridges at over 80°. Formation energies have the Fermi level at the method's own valence edge, and exchange atoms with fcc Cu and Si. They leave out what the glass itself gained, where undoing the defect shows a gain. If the Cu held all the change, its formal valence would be the charge plus 4. An atom's spin or share is that in its Voronoi cell.", "charges_tried": ["0", "−1", "−2", "−3"], "site": "1 of 6", "place_angstrom": [0.72, 9.53, 2.73], "bonds_of_the_Si_that_was_there_in_r2scan": "N at 1.71, N at 1.72, N at 1.76, N at 1.79 Å", "the_host_cells_atoms_by_number_of_bonds_in_r2scan": {"N": {"2": 2, "3": 59, "4": 3}, "Si": {"4": 47, "5": 1}}, "structure_before_relaxing_made_from_the_r2scan_host": {"lattice_angstrom": [[10.575, -0.064, 0.261], [-0.064, 10.598, 0.263], [0.263, 0.264, 11.013]], "positions_angstrom": {"N1": [5.86, 10.84, 11.1], "N2": [1.04, 10.21, 10.11], "N3": [1.37, 6.85, 0.72], "N4": [6.43, 2.37, 1.78], "N5": [6.8, 9.66, 8.43], "N6": [8.39, 6.2, 10.45], "N7": [9.11, 1.7, 3.11], "N8": [3.41, 5.21, 10.64], "N9": [2.42, 2.71, 6.55], "N10": [6.67, 8.37, 11.04], "N11": [2.14, 8.82, 8.37], "N12": [4.31, 4.57, 7.54], "N13": [10.57, 7.93, 3.21], "N14": [2.46, 6.14, 8.75], "N15": [5.8, 4.85, 0.33], "N16": [7.61, 4.13, 3.67], "N17": [10.26, 10.36, 1.89], "N18": [6.0, 1.8, 7.98], "N19": [4.03, 0.7, 6.29], "N20": [7.78, 2.88, 6.27], "N21": [1.61, 2.52, 3.01], "N22": [7.38, 2.46, 10.07], "N23": [0.66, 5.0, 5.82], "N24": [8.38, 9.47, 3.97], "N25": [6.26, 0.21, 5.34], "N26": [8.85, 6.24, 7.53], "N27": [10.48, 2.3, 5.57], "N28": [8.78, 1.52, 8.12], "N29": [8.35, 6.68, 4.36], "N30": [3.2, 0.76, 8.81], "N31": [2.04, 1.33, 0.42], "N32": [7.31, 10.53, 1.84], "N33": [10.16, 8.44, 5.83], "N34": [1.06, 0.19, 6.83], "N35": [1.49, 5.61, 3.24], "N36": [4.04, 6.52, 1.69], "N37": [0.43, 5.0, 10.42], "N38": [5.37, 7.15, 4.33], "N39": [10.44, 2.09, 10.45], "N40": [3.53, 3.65, 1.97], "N41": [6.86, 6.54, 2.11], "N42": [10.54, 3.8, 8.13], "N43": [7.3, 8.27, 6.18], "N44": [0.49, 6.99, 7.58], "N45": [6.46, 5.39, 5.93], "N46": [9.54, 5.72, 2.01], "N47": [3.12, 4.54, 4.73], "N48": [3.68, 8.89, 10.78], "N49": [2.29, 3.32, 9.22], "N50": [8.63, 10.54, 10.34], "N51": [7.07, 4.43, 8.45], "N52": [9.64, 9.11, 8.41], "N53": [4.94, 8.86, 2.1], "N54": [4.69, 2.59, 10.42], "N55": [8.99, 0.14, 5.95], "N56": [4.15, 0.78, 2.23], "N57": [5.3, 2.98, 5.49], "N58": [2.66, 7.0, 5.89], "N59": [3.76, 9.32, 4.57], "N60": [6.28, 6.78, 8.38], "N61": [2.3, 9.06, 2.24], "N62": [4.75, 8.52, 6.75], "N63": [8.3, 3.71, 0.99], "N64": [0.56, 10.64, 4.13], "Si65": [5.8, 1.62, 9.67], "Si66": [7.63, 9.87, 5.49], "Si67": [2.42, 4.09, 3.21], "Si68": [3.72, 9.75, 2.94], "Si69": [4.95, 8.96, 0.35], "Si70": [2.12, 7.3, 7.59], "Si71": [2.7, 9.78, 9.67], "Si72": [0.77, 0.85, 11.01], "Si73": [4.17, 4.9, 0.93], "Si74": [7.39, 2.81, 8.03], "Si75": [10.58, 10.13, 5.98], "Si76": [6.89, 6.89, 5.23], "Si77": [8.92, 1.62, 9.87], "Si78": [9.34, 8.07, 4.35], "Si79": [0.84, 3.38, 6.35], "Si80": [9.26, 5.02, 0.46], "Si81": [5.87, 5.29, 7.54], "Si82": [10.4, 5.42, 7.49], "Si83": [5.35, 7.23, 2.63], "Si84": [7.79, 5.95, 8.82], "Si85": [7.97, 2.89, 2.5], "Si86": [0.63, 3.56, 9.45], "Si87": [6.81, 3.87, 5.22], "Si88": [6.26, 8.34, 7.6], "Si89": [1.91, 5.74, 4.95], "Si90": [9.7, 7.76, 7.34], "Si91": [5.56, 1.5, 6.33], "Si92": [8.32, 10.19, 8.65], "Si93": [6.71, 3.36, 0.37], "Si94": [8.81, 0.06, 2.5], "Si95": [3.34, 4.7, 8.97], "Si96": [7.46, 9.94, 11.36], "Si97": [8.1, 5.7, 3.0], "Si98": [3.16, 2.06, 9.98], "Si99": [0.45, 6.52, 2.19], "Si100": [6.74, 6.39, 0.4], "Si101": [1.89, 6.0, 10.43], "Si102": [9.05, 1.78, 6.37], "Si103": [2.88, 2.01, 1.82], "Si104": [3.81, 3.69, 6.05], "Si105": [0.2, 1.76, 3.68], "Si106": [4.66, 10.0, 5.84], "Si107": [2.61, 1.06, 7.12], "Si108": [0.65, 9.73, 8.48], "Si109": [2.79, 7.73, 1.17], "Si110": [4.08, 7.78, 5.33], "Si111": [5.81, 0.81, 1.54], "Cu112": [0.72, 9.53, 2.73]}}, "gap_in_hse06_ev": 4.44, "gap_in_r2scan_ev": 3.48, "levels": [{"charges": "0/−1", "above_valence_edge_in_hse06_ev": 0.33, "below_conduction_edge_in_hse06_ev": 4.11, "above_valence_edge_in_r2scan_ev": 0.09, "notes_on_hse06": ["Here the spin changes on the atoms beside the Cu, and hardly on the Cu itself."]}, {"charges": "−1/−2", "above_valence_edge_in_hse06_ev": 1.48, "below_conduction_edge_in_hse06_ev": 2.95, "above_valence_edge_in_r2scan_ev": 1.26}, {"charges": "−2/−3", "above_valence_edge_in_hse06_ev": 3.49, "below_conduction_edge_in_hse06_ev": 0.95, "above_valence_edge_in_r2scan_ev": 2.74}], "vertical_levels": [{"from_charge": "0", "to_charge": "−1", "above_valence_edge_in_hse06_ev": 0.92, "below_conduction_edge_in_hse06_ev": 3.52}, {"from_charge": "−1", "to_charge": "−2", "above_valence_edge_in_hse06_ev": 2.11, "below_conduction_edge_in_hse06_ev": 2.32}, {"from_charge": "−2", "to_charge": "−1", "above_valence_edge_in_hse06_ev": 0.86, "below_conduction_edge_in_hse06_ev": 3.58}, {"from_charge": "−2", "to_charge": "−3", "above_valence_edge_in_hse06_ev": 4.28, "below_conduction_edge_in_hse06_ev": 0.16}, {"from_charge": "−3", "to_charge": "−2", "above_valence_edge_in_hse06_ev": 2.78, "below_conduction_edge_in_hse06_ev": 1.66}], "u_by_charge_in_hse06_ev": {"−2": 2.01}, "states_in_hse06": [{"charge": "0", "unpaired_electrons": 3, "carriers": "on or beside the defect", "lowest_of_the_charges_tried_at_fermi_levels": "below 0.33 eV", "formation_energy_in_r2scan_ev": 6.89, "bonds_of_the_added_Cu": "N at 1.83, N at 1.89, N at 1.91, N at 1.94 Å", "atoms_with_most_spin": [{"atom": "N13", "spin": 0.83, "from_the_added_atom_angstrom": 1.9, "bonds": "Si at 1.73, Si at 1.74, Cu at 1.89 Å"}, {"atom": "Cu112", "spin": 0.82}, {"atom": "N64", "spin": 0.37, "from_the_added_atom_angstrom": 1.9, "bonds": "Si at 1.72, Si at 1.73, Cu at 1.91 Å"}, {"atom": "N61", "spin": 0.32, "from_the_added_atom_angstrom": 1.8, "bonds": "Si at 1.71, Si at 1.71, Cu at 1.83 Å"}], "other_minima": [{"uncorrected_energy_over_this_in_hse06_ev": -0.3, "unpaired_electrons": 1, "carriers": "some trapped elsewhere in the film"}, {"uncorrected_energy_over_this_in_hse06_ev": -0.3, "unpaired_electrons": 3, "carriers": "some trapped elsewhere in the film"}, {"uncorrected_energy_over_this_in_hse06_ev": 0.1, "unpaired_electrons": 1}, {"uncorrected_energy_over_this_in_hse06_ev": 0.18, "unpaired_electrons": 1}], "unpaired_electrons_tried_in_either_method": [1, 3], "starts": {"HSE06": 6, "r²SCAN": 17}, "largest_force_ev_per_angstrom": 0.008, "relaxed_positions_of_atoms_that_moved_over_0.15_angstrom": {"N17": [10.12, 10.43, 1.83], "N61": [2.41, 8.83, 2.3], "N64": [0.52, 10.8, 4.2]}}, {"charge": "−1", "unpaired_electrons": 2, "carriers": "on or beside the defect", "lowest_of_the_charges_tried_at_fermi_levels": "above 0.33 eV and below 1.48 eV", "formation_energy_in_r2scan_ev": 6.98, "correction_included_in_hse06_ev": 0.17, "bonds_of_the_added_Cu": "N at 1.84, N at 1.89, N at 1.92, N at 1.95 Å", "atoms_with_most_spin": [{"atom": "Cu112", "spin": 0.85}, {"atom": "N13", "spin": 0.28, "from_the_added_atom_angstrom": 1.9, "bonds": "Si at 1.67, Si at 1.67, Cu at 1.89 Å"}, {"atom": "N61", "spin": 0.23, "from_the_added_atom_angstrom": 1.8, "bonds": "Si at 1.70, Si at 1.70, Cu at 1.84 Å"}, {"atom": "N17", "spin": 0.23, "from_the_added_atom_angstrom": 1.9, "bonds": "Si at 1.69, Si at 1.70, Cu at 1.95 Å"}], "other_minima": [{"uncorrected_energy_over_this_in_hse06_ev": 0.38, "unpaired_electrons": 0}], "unpaired_electrons_tried_in_either_method": [0, 2], "starts": {"HSE06": 2, "r²SCAN": 16}, "largest_force_ev_per_angstrom": 0.007, "relaxed_positions_of_atoms_that_moved_over_0.15_angstrom": {"N17": [10.14, 10.48, 1.85], "N61": [2.41, 8.84, 2.28], "N64": [0.5, 10.8, 4.23]}}, {"charge": "−2", "unpaired_electrons": 1, "carriers": "on or beside the defect", "lowest_of_the_charges_tried_at_fermi_levels": "above 1.48 eV and below 3.49 eV", "formation_energy_in_r2scan_ev": 8.24, "correction_included_in_hse06_ev": 0.77, "bonds_of_the_added_Cu": "N at 1.86, N at 1.90, N at 1.96, N at 2.08 Å", "atoms_with_most_spin": [{"atom": "Cu112", "spin": 0.68}, {"atom": "N13", "spin": 0.11, "from_the_added_atom_angstrom": 1.9, "bonds": "Si at 1.64, Si at 1.65, Cu at 1.90 Å"}], "unpaired_electrons_tried_in_either_method": [1], "starts": {"HSE06": 1, "r²SCAN": 15}, "largest_force_ev_per_angstrom": 0.032, "relaxed_positions_of_atoms_that_moved_over_0.15_angstrom": {"N13": [10.45, 7.85, 3.05], "N17": [10.05, 10.48, 1.77], "N61": [2.45, 8.76, 2.36], "N64": [0.56, 10.82, 4.25], "Cu112": [0.79, 9.57, 2.6]}}, {"charge": "−3", "unpaired_electrons": 0, "carriers": "on or beside the defect", "lowest_of_the_charges_tried_at_fermi_levels": "above 3.49 eV", "formation_energy_in_r2scan_ev": 10.98, "correction_included_in_hse06_ev": 1.71, "bonds_of_the_added_Cu": "N at 1.89, N at 1.95, N at 2.06, N at 2.20 Å", "other_minima": [{"uncorrected_energy_over_this_in_hse06_ev": 0.38, "unpaired_electrons": 2, "carriers": "some trapped elsewhere in the film"}], "unpaired_electrons_tried_in_either_method": [0, 2], "starts": {"HSE06": 2, "r²SCAN": 15}, "largest_force_ev_per_angstrom": 0.032, "relaxed_positions_of_atoms_that_moved_over_0.15_angstrom": {"N17": [10.06, 10.48, 1.78], "N20": [7.59, 2.8, 6.2], "N24": [8.4, 9.59, 4.08], "N27": [10.35, 2.43, 5.64], "N28": [8.83, 2.02, 8.14], "N34": [1.0, 0.23, 6.99], "N42": [10.67, 3.89, 8.14], "N50": [8.56, 10.63, 10.14], "N52": [9.66, 8.98, 8.52], "N53": [5.09, 8.88, 2.11], "N55": [8.85, 0.11, 6.38], "N61": [2.48, 8.8, 2.26], "N64": [0.45, 10.86, 4.41], "Si75": [10.53, 10.2, 6.12], "Si92": [8.31, 10.04, 8.5], "Cu112": [0.96, 9.71, 2.93]}}]}